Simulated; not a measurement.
{"formula": "Na3ErBi2Se6", "space_group": "C2/m", "property": "refractive index and optical absorption", "method": {"name": "r²SCAN+rVV10 by independent particles, moved to HSE06's gap, without excitons, local fields, phonons or spin–orbit coupling", "program": "our DFT code", "known_error": "We have no test with 4f electrons held in the core, and in our tests on 54 other crystals with direct gaps over 1.2 eV, it missed the refractive index measured below the gap by 3% on average."}, "notes": ["If p, d or f levels of Bi form a band edge, spin–orbit coupling mixes them, which can brighten a weak or forbidden transition, though not one that parity forbids. The 4f electrons of Er are held in the core, so every transition from or to them is missing, and the real crystal can absorb light below these onsets.", "The onsets share the error of HSE06's gap. In our tests on 56 compounds of Tl, Pb or Bi, HSE06 without spin–orbit coupling missed the measured gap by 0.5 eV on average, and was usually too wide.", "Coordinates of k are in the reciprocal axes of the conventional cell.", "The remaining notes are on the crystal's structure and ground state.", "Er is calculated as trivalent, with its 4f electrons held in the core, so their moment and levels are left out. Its PAW file is pslibrary's, regenerated with an added f projector that was set by agreement with VASP.", "Without spin–orbit coupling, the gap in r²SCAN+rVV10 of a compound of Pb, Bi or Po can be far wider than the real one, as it is in PbTe and Bi₂Te₃.", "With spin–orbit coupling a gap in r²SCAN+rVV10 is usually too narrow, so it needn't be nearer the real one than the gap without.", "The ground state's values with spin–orbit coupling are our DFT code's without it, plus the changes that VASP finds in r²SCAN, since our DFT code can't add it with our PAW files that hold 4f electrons in the core."], "caution": "Some of these results are doubtful; see the notes after them.", "structure": {"cell": {"a": 7.193, "b": 12.46, "c": 7.316, "beta": 109.15}, "sites": [["Na", "2a", 0, 0, 0], ["Na", "4g", 0, 0.3274, 0], ["Er", "2d", 0, 0.5, 0.5], ["Bi", "4h", 0, 0.1658, 0.5], ["Se", "4i", 0.2555, 0, 0.7385], ["Se", "8j", 0.2411, 0.3379, 0.7371]], "relaxed_in": "r²SCAN+rVV10", "starting_structure": "a calculated one from the Alexandria database"}, "values": {"refractive_index_at_long_wavelengths": 2.86, "electronic_permittivity": 8.2, "refractive_index_at_589_nm": 3.23, "refractive_index_at_589_nm_by_polarisation": {"perpendicular to the ab plane": 2.97, "along a": 3.35, "along b": 3.36}, "birefringence_at_long_wavelengths": 0.243, "birefringence_at_589_nm": 0.385, "abbe_number": null, "onset_of_direct_absorption_at_1_per_μm_eV": 2.88, "onset_above_band_gap_eV": 0.53, "onset_of_direct_absorption_at_10_per_μm_eV": 2.96, "direct_absorption_at_589_nm_per_μm": 0, "efficiency_of_an_ideal_solar_cell_0.5_μm_thick_by_direct_absorption_percent": 5.7}, "ground_state": {"method": "r²SCAN+rVV10", "program": "our DFT code", "energy_above_hull_meV_per_atom": 3, "magnetic_order_without_4f_moments": "none"}, "notes_on_the_results": {"notes": ["Every transition is moved up by 0.28 eV, which makes the least direct gap 2.63 eV, as in HSE06. The band gap in HSE06 is 2.36 eV, and without phonons nothing is absorbed between the two.", "The transition across r²SCAN+rVV10's least direct gap, at a point near k = (0.06, 0, 0.26), is weak: its Kane energy 2|p|²/m is 0.19 eV, as a mean over polarisations. The first transition at that point whose mean Kane energy is 1 eV or more lies 0.76 eV higher.", "The polarisations' onsets lie close together: their spread, from where one reaches 1 per μm to where all do, is 0.03 eV.", "Up to 10 eV, the mean ε₂, smoothed by 0.1 eV, has peaks of 19 at 4.1 eV and 6.1 at 6.8 eV.", "The mean index rises by 0.4007 from 656 to 486 nm, for an Abbe number of 5.6, which doesn't count, since the crystal absorbs at or near those wavelengths.", "Sunlight (AM1.5G) offers 8.1 mA/cm² above the band gap of 2.36 eV, of which a film 500 nm thick on a mirror, with no reflection at its front, absorbs 3.0 by direct transitions. With only the radiative loss of a perfect absorber with that gap, a film's efficiency would be 5.7%.", "Spin–orbit coupling, which is left out, narrows the least direct gap by an estimated 0.55 eV, and may move the onsets by as much. The absorption at 589 nm could then be much stronger. A solar cell's efficiency could be far from this one.", "The remaining notes are on the crystal's structure and ground state.", "The ground state's band edges weren't searched for again with spin–orbit coupling, so its gap with that may be too wide."]}, "run_times": {"this_property": ["Our DFT code, HSE06 single point with band energies (12 atoms, 36 k-points, bands at 6 k-points): 2.4 min on 16 vCPUs (Intel Xeon).", "Our DFT code, r²SCAN+rVV10 single point with independent-particle optics (12 atoms, 4×4×4 k-mesh, 144 bands, k·p interpolation between the k-points): 2.7 min on 4 vCPUs (Intel Xeon).", "Our DFT code, r²SCAN+rVV10 single point with independent-particle optics (12 atoms, 4×4×4 k-mesh, 1 k-point for the optics, 27 empty bands): 71 s on 4 vCPUs (Intel Xeon).", "Together these used 54 vCPU-minutes."]}}